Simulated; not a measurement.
{"film": "amorphous In–Ga oxide (In:Ga = 1:5)", "defect": "an added water molecule", "series": "Water molecules in amorphous In–Ga oxide (In:Ga = 1:5), from site to site", "method": "Plane-wave PAW DFT in our DFT code, at the one k-point (¼, ¼, ¼) and at the film's own fixed lattice. r²SCAN found the structures, with the middle of a smooth cutoff at 330 eV in the searches and then at 540 eV. HSE06, DD-PBE0 and HISS are single points at those structures, at 510 eV. DD-PBE0 has 1/ε∞ = 0.298 of exact exchange, by the film's calculated ε∞, and HISS is a double range-separated hybrid. An even number of electrons was relaxed without spin, and then tested for a lower magnetic state in r²SCAN, but not in the hybrids. \"HSE06, relaxed\" is no single point, but has each structure converged again in HSE06. At each charge DFT relaxed starting structures about the site. Where a first round of those gave a form of the wanted sort, with an even number of electrons, a learned potential proposed more. The lowest form of that sort was taken, which needn't be the lowest in the cell. Where hops were searched, it then settled, step by step, into any lower minimum that it reaches with its charge kept, either over less than 0.2 eV or, if that minimum is no hop away, by a way no higher than its lowest hop. The film wasn't annealed about it. Only the neutral molecule was searched, whole or split into two hydroxyls. For those, each H in turn was also tried on every O within 6 Å of the chosen one, so they needn't be neighbours. The first starts lay within about 3.5 Å of the chosen O, and were followed wherever they relaxed to. No dispersion correction was added, which would lower a molecule's energy in the film. Its turning and rattling are treated as harmonic vibrations, which is crude in a wide void. A formation energy counts from the free molecule at rest. The edges are from a 2×2×2 mesh through Γ. Electrons that spread over more than a quarter of the atoms are the band's, and give no value. Atoms' charges and spins, lengths and harmonic wavenumbers are r²SCAN's, the last with all but the defect's own atoms held. A free energy adds the ideal gases, those atoms' modes and an O₂'s spin states, less the chosen O's three modes for each O of the film that those atoms include or replace, and no other change in the film's vibrations or edges. To see whether the glass itself had relaxed, each of r²SCAN's forms was undone and relaxed, which can miss a gain. A form one hop away wasn't, and may include one. It's the end of a hop that was recorded, and others may end lower. In, Ga and Zn count as bonded to O, F or N within 2.65, 2.35 and 2.5 Å, and to Cl within 0.35 more. Two anions are bonded within 2.1 Å, or 2.3 with Cl. A metal's count of O leaves out an added O₂. Its bond to O is broken or made if it passes that length by 0.15 Å on both sides. Coordinates are in Å from the middle of the defect's anions, or from the O that has most of a lone hole, as are a form's distances to the chosen site and to other forms. The film's change leaves out any atom that is added or taken out, with its bonds.", "film's_making": "The film is modelled by 8 cubic, periodic and stoichiometric cells of 180 atoms, with no surface and no hydrogen of their own. A learned potential cooled each from a melt, at 10 K/ps from 1,900 to 700 K, at no pressure. r²SCAN relaxed the cells to zero pressure, though a cube keeps a shear stress of about 1 GPa, and aged them: it put a vacancy (neutral, and +2) or a proton at each O, or a hydride beside each metal atom, relaxed, undid that and relaxed again, and kept any form that was over 0.04 eV lower with no O–O or metal–metal bond. A wider search can still find lower ones. A sputtered or ALD film isn't made so, and its structure may differ.", "known_errors": "At 30 sites of ten such defects in three compositions, r²SCAN's search was repeated with up to twice the starts and other random shakes. Of their 55 forms, 51 kept their energy within 0.05 eV. The other four differed by 0.3 to 0.5 eV (20 to 35% of r²SCAN's mean gap), two each way, so a search can miss a lower form. In cells four times as large, relaxed again in r²SCAN at the lower cutoff and with no new search, 55 formation energies moved by 0.13 eV, and 39 levels by 0.12 (root mean squares; both about 9% of that gap). Those of charged added O, of two holes and of two trapped electrons moved by up to 0.5. At the same structures, 16 r²SCAN levels differed in VASP by 0.04 eV, and 47 formation energies by 0.08 (root mean squares; 3 and 6% of that gap).", "lab_check": "No energy or level of this defect in an amorphous film was compared with a measurement, so those and their trends with composition are unchecked. In crystals, the enthalpies of making Zn(OH)₂, GaOOH and In(OH)₃ from their metals' oxides and water vapour were compared with measured ones, at 298 K and with r²SCAN's harmonic modes. HSE06's were 20% off (0.14 eV for each H₂O; a root mean square), within our bar of 0.2 eV, DD-PBE0's 19%, HISS's 18% and r²SCAN's 6%. HSE06's changes between metals were off by 97% of the measured changes (0.2 eV), which misses our bar of 50%, mostly as it binds GaOOH's water too weakly. The other hybrids' were about as far off, and r²SCAN's by 25%.", "cell": {"atoms": "In12 Ga60 O108", "side_Å": 12.97, "film's_density_g/cm³": 5.5}, "site": "cell 1, site 157, an O that was chosen beside its cell's widest void", "cell's_gap_eV": {"r²SCAN": 2.09, "HSE06": 3.2, "DD-PBE0": 4.38, "HISS": 4.18, "HSE06, relaxed": 3.23}, "charges": [{"charge": "0", "starting_structures": "188", "it_is": "two hydroxyls", "its_anions": [{"atom": "O", "its_metals_(and_how_many_O_each_has)": "Ga at 1.88 Å (4 O), Ga at 1.90 Å (5 O)", "Bader_charge_e": -1.31}, {"atom": "O", "its_metals_(and_how_many_O_each_has)": "Ga at 1.96 Å (6 O), Ga at 2.10 Å (5 O)", "Bader_charge_e": -1.29}], "hydrogen": [{"nearest_O_Å": 0.971, "next_O_Å": 1.79, "between_those_O_Å": 2.75, "nearest_O's_metals": "Ga at 1.96 Å (6 O), Ga at 2.10 Å (5 O)", "other_H_Å": 4.446, "Bader_charge_e": 0.59}, {"nearest_O_Å": 0.994, "next_O_Å": 1.78, "between_those_O_Å": 2.77, "nearest_O's_metals": "Ga at 1.88 Å (4 O), Ga at 1.90 Å (5 O)", "other_H_Å": 4.446, "Bader_charge_e": 0.65}], "from_the_chosen_site_Å": 0.84, "film's_change": {"furthest_move": "O by 0.61 Å", "move_over_0.5_Å": "1 O", "bonds_broken": "1 Ga–O", "bonds_made": "1 Ga–O"}, "atoms_within_3.5_Å_xyz": "O 0.00 -0.93 -0.12; Ga 0.84 0.65 0.21; H -1.65 -0.28 0.11; O 0.21 1.51 1.64; O 0.55 1.97 -1.06; Ga -0.40 -2.06 -1.53; O 2.61 0.11 -0.14; O -2.61 -0.11 0.14; Ga -0.08 -2.28 1.32; O 0.85 -1.02 2.44; H 2.70 -0.74 -0.65; O -1.77 -2.00 2.03; Ga -0.02 0.36 3.34; O -0.32 -3.40 -0.26; Ga -1.41 2.39 2.05; O -2.11 -1.76 -2.15", "its_own_atoms'_wavenumbers_cm⁻¹": [3575, 3155, 1179, 972, 861, 771, 562, 485, 451, 325, 303, 216], "formation_energy_eV": {"r²SCAN": -1.27, "HSE06": -0.92, "DD-PBE0": -0.95, "HISS": -0.99, "HSE06, relaxed": -0.92}, "to_add_for_a_free_energy_eV": {"against": "0.01 bar of H₂O", "100 °C": 0.86}, "lowest_form_of_the_other_sort": {"it_is": "a whole molecule", "its_anions": [{"atom": "O", "its_metals_(and_how_many_O_each_has)": "Ga at 2.06 Å (6 O)", "Bader_charge_e": -1.31}], "hydrogen": [{"nearest_O_Å": 1.004, "next_O_Å": 1.6, "between_those_O_Å": 2.59, "nearest_O's_metals": "Ga at 2.06 Å (6 O)", "other_H_Å": 1.662, "Bader_charge_e": 0.63}, {"nearest_O_Å": 1.003, "next_O_Å": 1.57, "between_those_O_Å": 2.55, "nearest_O's_metals": "Ga at 2.06 Å (6 O)", "other_H_Å": 1.662, "Bader_charge_e": 0.65}], "from_the_chosen_site_Å": 2.46, "film's_change": {"furthest_move": "O by 0.63 Å", "move_over_0.5_Å": "1 O", "bonds_broken": "1 In–O and 1 Ga–O", "bonds_made": "1 Ga–O"}, "atoms_within_3.5_Å_xyz": "O 0.00 0.00 0.00; H 0.98 -0.23 0.01; H -0.22 0.74 0.65; Ga -1.15 -0.50 -1.64; Ga -1.10 -1.85 1.33; O 2.40 -0.86 -0.14; O -0.80 2.00 1.44; O -1.65 -1.99 -0.43; O -2.44 0.67 -0.66; O 0.32 -1.67 -2.17; O 0.62 -1.98 2.01; Ga -1.73 2.33 -0.16; O -0.41 0.78 -2.98; O 0.62 0.76 2.99; O -2.04 -0.57 2.34; Ga 2.04 -1.99 -1.57; Ga 1.00 2.41 1.99; O -0.52 3.01 -1.38; O 2.59 1.50 1.57; Ga 2.31 -2.24 1.26; Ga -1.17 0.88 3.15", "its_own_atoms'_wavenumbers_cm⁻¹": [2959, 2888, 1618, 1027, 944, 899, 422, 341, 173], "formation_energy_eV": {"r²SCAN": -0.86, "HSE06": -0.57, "DD-PBE0": -0.62, "HISS": -0.71, "HSE06, relaxed": -0.56}, "to_add_for_a_free_energy_eV": {"against": "0.01 bar of H₂O", "100 °C": 0.85}}}], "two_hydroxyls_over_the_whole_molecule_eV": {"r²SCAN": -0.41, "HSE06": -0.35, "DD-PBE0": -0.32, "HISS": -0.28, "HSE06, relaxed": -0.35}, "note_on_the_runs": "A run of rough relaxations has up to four, with the time of all and the steps of the longest.", "run_times": ["rough r²SCAN relaxations of a search, in our DFT code, 51 runs (180 to 183 atoms): 96 to 1,483 s each on 4 vCPUs (AMD EPYC, Intel Xeon).", "relaxations with a learned potential, and not DFT (183 atoms): 8 s on one shared H100.", "r²SCAN relaxation and single point, in our DFT code, 4 runs (180 to 183 atoms): 236 to 514 s each on 8 vCPUs (AMD EPYC, Intel Xeon).", "single points in HSE06, DD-PBE0, HISS, with the search for lower states, in our DFT code, 2 runs (183 atoms): 45 to 67 s each on one H100.", "HSE06 relaxation and single point, in our DFT code, 2 runs (183 atoms): 25 to 29 s each on one H100.", "r²SCAN force constants by finite differences, in our DFT code, 3 runs (180 to 183 atoms): 423 to 1,243 s each on 8 vCPUs (AMD EPYC, Intel Xeon).", "the molecule H₂O in each method, with its modes, in our DFT code (3 atoms): 178 s on 8 vCPUs (AMD EPYC).", "rough r²SCAN relaxations of a search, in our DFT code (180 atoms): 7 s on one H200.", "r²SCAN relaxation and single point, in our DFT code (180 atoms): 11 s on one H200.", "single points in HSE06, DD-PBE0, HISS, with the search for lower states, in our DFT code (180 atoms): 41 s on one H200.", "HSE06 relaxation and single point, in our DFT code (180 atoms): 24 s on one H200.", "single points in r²SCAN, HSE06, DD-PBE0, HISS, with the search for lower states, in our DFT code (180 atoms): 135 s on one H200.", "single points in HSE06, with the search for lower states, in our DFT code (180 atoms): 35 s on one H200."]}